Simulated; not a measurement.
{"formula": "BaGd2Se4", "space_group": "Pnma", "property": "effective masses", "method": {"name": "r²SCAN+rVV10 without spin–orbit coupling or phonons, as the bare bands' conductivity masses, averaged over each edge's carriers at 300 K", "program": "The DFT code and BoltzTraP2 26.3.1", "known_error": "We have no test on magnets, whose masses depend strongly on the functional."}, "notes": ["A carrier's mass is the harmonic mean over directions.", "The distance to the next band is the least at one k-point, among the states within 0.1 eV of the edge.", "A density-of-states mass is that of one band with both spins which would hold as many carriers.", "Spin–orbit coupling on its heavy atoms can change the masses markedly.", "The moments are held in their order, which a real crystal may have lost at 300 K. Another order, even of nearly the same energy, can halve or double a heavy mass.", "The remaining notes are on the crystal's structure and ground state.", "The gap in r²SCAN+rVV10 is typically 20 to 30% too narrow, by our tests.", "r²SCAN+rVV10 can choose the wrong magnetic order, or give one to a crystal that really has none."], "caution": "The crystal's structure or ground state is in some doubt; see the notes after the results.", "structure": {"cell": {"a": 12.75, "b": 4.224, "c": 15.203}, "sites": [["Ba", "4c", 0.2423, 0.25, 0.1632], ["Gd", "4c", 0.0682, 0.25, 0.3917], ["Gd", "4c", 0.0786, 0.25, 0.8993], ["Se", "4c", 0.0838, 0.25, 0.5786], ["Se", "4c", 0.2921, 0.25, 0.8326], ["Se", "4c", 0.3713, 0.25, 0.5245], ["Se", "4c", 0.4782, 0.25, 0.283]], "relaxed_in": "r²SCAN+rVV10", "starting_structure": "a calculated one from the Materials Project"}, "values": {"electron_mass_mₑ": 0.53, "electron_masses_by_direction_mₑ": {"along b": 0.3, "along c": 0.68, "along a": 1.2}, "electron_density_of_states_mass_mₑ": 0.38, "effective_density_of_conduction_states_at_300_K_per_cm3": 6e+18, "conduction_bottom_at": "Γ", "distance_to_the_next_conduction_band_of_its_spin_eV": 0.22, "distance_to_the_conduction_bottom_of_the_other_spin_eV": 0.09, "hole_mass_mₑ": 0.87, "hole_masses_by_direction_mₑ": {"along a": 0.41, "along c": 1.8, "along b": 2.1}, "hole_density_of_states_mass_mₑ": 0.96, "effective_density_of_valence_states_at_300_K_per_cm3": 2.4e+19, "valence_top_at": "Γ", "distance_to_the_next_valence_band_of_its_spin_eV": 0.04, "distance_to_the_valence_top_of_the_other_spin_eV": 0.03}, "ground_state": {"method": "r²SCAN+rVV10", "program": "dft", "energy_above_hull_meV_per_atom": 0, "magnetic_order": "ferrimagnetic", "kind_of_order_is_decided_in_this_method": false}, "notes_on_the_results": {"notes": ["The remaining notes are on the crystal's structure and ground state.", "The magnetic order is undecided, since the lowest states are too close to rank with confidence.", "The gap depends on the order: in r²SCAN+rVV10 and on the same k-points, another state, with opposed spins and no net moment, has a gap that is 0.09 eV wider."]}, "run_times": {"this_property": ["r²SCAN+rVV10 single point with band energies, 10 runs (28 atoms, 72 k-points, spin-polarised): from 68 s (bands at 1 k-point) to 9.8 min (bands at 210 k-points) on 16 vCPUs (AMD EPYC), summing to 56 min.", "BoltzTraP2, band interpolation and Boltzmann transport (28 atoms, 19 bands, 582 irreducible k-points): 13 s on 4 vCPUs (AMD EPYC).", "Together these used 15 vCPU-hours."]}}